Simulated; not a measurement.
{"formula": "LiSi2B", "space_group": "P4_2/nmc", "property": "infrared spectrum", "method": {"name": "r²SCAN, from the harmonic vibrations at Γ and the Born charges", "program": "dft", "known_error": "In our tests of r²SCAN on 200 measured infrared and Raman lines of 41 crystals, half of the frequencies were within 1.6% and nine in ten within 7%, soft ones worst, but no intensity was compared with a measurement."}, "notes": ["By symmetry, the optical modes are 7A1g + 8B1g + 4B2g + 12Eg, seen in Raman spectra alone; 7A2u + 11Eu, seen in infrared spectra alone; and 4A1u + 5A2g + 5B1u + 7B2u, seen in neither.", "Only a few kinds of bond are examined in naming a mode's motion, so it may also stretch others.", "The lines are at their harmonic, transverse frequencies. Stability away from Γ wasn't calculated. Intensities are areas, averaged over directions and for a mole of the formula as it's written. A relative one has the largest as 100, and is null where symmetry forbids the line. Brackets give the direction of the field that is absorbed. Only the main shares of the kinetic energy are given.", "The remaining notes are on the crystal's structure and ground state.", "The gap in r²SCAN is typically 20 to 30% too narrow, by our tests."], "caution": "Some of these results are doubtful; see the notes after them.", "values": {"infrared_active_lines": 18, "strongest_line_cm-1": 618, "its_intensity_km_per_mol": 494, "total_intensity_km_per_mol": 2180, "highest_polar_longitudinal_frequency_cm-1": 692, "lines": [{"frequency_cm-1": 176, "symmetry": "Eg", "relative_intensity": null, "raman_active": true, "kinetic_energy": "Si 73%, B 18%"}, {"frequency_cm-1": 208, "symmetry": "Eg", "relative_intensity": null, "raman_active": true, "kinetic_energy": "Si 60%, Li 33%"}, {"frequency_cm-1": 210, "symmetry": "Eu (⊥ c)", "relative_intensity": 8, "raman_active": false, "kinetic_energy": "Li 51%, Si 45%"}, {"frequency_cm-1": 212, "symmetry": "B1u", "relative_intensity": null, "raman_active": false, "kinetic_energy": "Si 71%, B 21%"}, {"frequency_cm-1": 222, "symmetry": "A1g", "relative_intensity": null, "raman_active": true, "kinetic_energy": "Li 70%, Si 29%"}, {"frequency_cm-1": 222, "symmetry": "A1u", "relative_intensity": null, "raman_active": false, "kinetic_energy": "Si 73%, B 21%"}, {"frequency_cm-1": 226, "symmetry": "Eg", "relative_intensity": null, "raman_active": true, "kinetic_energy": "Si 88%"}, {"frequency_cm-1": 227, "symmetry": "B1g", "relative_intensity": null, "raman_active": true, "kinetic_energy": "Si 73%, Li 24%"}, {"frequency_cm-1": 234, "symmetry": "B1g", "relative_intensity": null, "raman_active": true, "kinetic_energy": "Li 62%, Si 37%"}, {"frequency_cm-1": 235, "symmetry": "Eu (⊥ c)", "relative_intensity": 2, "raman_active": false, "kinetic_energy": "Si 78%"}, {"frequency_cm-1": 236, "symmetry": "B2g", "relative_intensity": null, "raman_active": true, "kinetic_energy": "Si 52%, Li 30%, B 18%"}, {"frequency_cm-1": 243, "symmetry": "A2g", "relative_intensity": null, "raman_active": false, "kinetic_energy": "Si 60%, Li 22%, B 18%"}, {"frequency_cm-1": 251, "symmetry": "A1g", "relative_intensity": null, "raman_active": true, "kinetic_energy": "Si 85%"}, {"frequency_cm-1": 252, "symmetry": "A2u (∥ c)", "relative_intensity": 3, "raman_active": false, "kinetic_energy": "Li 75%, Si 24%"}, {"frequency_cm-1": 253, "symmetry": "Eg", "relative_intensity": null, "raman_active": true, "kinetic_energy": "Li 78%, Si 19%"}, {"frequency_cm-1": 261, "symmetry": "A2g", "relative_intensity": null, "raman_active": false, "kinetic_energy": "Si 73%, B 23%"}, {"frequency_cm-1": 264, "symmetry": "B2u", "relative_intensity": null, "raman_active": false, "kinetic_energy": "Li 69%, Si 29%"}, {"frequency_cm-1": 268, "symmetry": "Eg", "relative_intensity": null, "raman_active": true, "kinetic_energy": "Si 89%"}, {"frequency_cm-1": 270, "symmetry": "Eu (⊥ c)", "relative_intensity": 24, "raman_active": false, "kinetic_energy": "Si 64%, Li 31%"}, {"frequency_cm-1": 285, "symmetry": "Eu (⊥ c)", "relative_intensity": 0, "raman_active": false, "kinetic_energy": "Si 78%, Li 18%"}, {"frequency_cm-1": 290, "symmetry": "B2u", "relative_intensity": null, "raman_active": false, "kinetic_energy": "Si 82%, Li 18%"}, {"frequency_cm-1": 292, "symmetry": "A1g", "relative_intensity": null, "raman_active": true, "kinetic_energy": "Li 56%, Si 42%"}, {"frequency_cm-1": 296, "symmetry": "B1g", "relative_intensity": null, "raman_active": true, "kinetic_energy": "Si 74%, B 18%"}, {"frequency_cm-1": 298, "symmetry": "Eg", "relative_intensity": null, "raman_active": true, "kinetic_energy": "Si 70%, Li 26%"}, {"frequency_cm-1": 308, "symmetry": "B1u", "relative_intensity": null, "raman_active": false, "kinetic_energy": "Li 83%"}, {"frequency_cm-1": 311, "symmetry": "B2g", "relative_intensity": null, "raman_active": true, "kinetic_energy": "Si 50%, Li 45%"}, {"frequency_cm-1": 315, "symmetry": "Eu (⊥ c)", "relative_intensity": 56, "raman_active": false, "kinetic_energy": "Li 75%, Si 23%"}, {"frequency_cm-1": 318, "symmetry": "A1u", "relative_intensity": null, "raman_active": false, "kinetic_energy": "Li 89%"}, {"frequency_cm-1": 319, "symmetry": "A2g", "relative_intensity": null, "raman_active": false, "kinetic_energy": "Li 69%, Si 19%"}, {"frequency_cm-1": 326, "symmetry": "B1g", "relative_intensity": null, "raman_active": true, "kinetic_energy": "Si 53%, Li 46%"}, {"frequency_cm-1": 331, "symmetry": "Eu (⊥ c)", "relative_intensity": 0, "raman_active": false, "kinetic_energy": "Li 60%, Si 38%"}, {"frequency_cm-1": 331, "symmetry": "A2u (∥ c)", "relative_intensity": 0, "raman_active": false, "kinetic_energy": "Si 80%, Li 20%"}, {"frequency_cm-1": 355, "symmetry": "B1u", "relative_intensity": null, "raman_active": false, "kinetic_energy": "Si 79%"}, {"frequency_cm-1": 357, "symmetry": "B2u", "relative_intensity": null, "raman_active": false, "kinetic_energy": "Si 77%, Li 17%"}, {"frequency_cm-1": 364, "symmetry": "Eg", "relative_intensity": null, "raman_active": true, "kinetic_energy": "Si 53%, Li 44%"}, {"frequency_cm-1": 370, "symmetry": "A2u (∥ c)", "relative_intensity": 0, "raman_active": false, "kinetic_energy": "Si 91%"}, {"frequency_cm-1": 373, "symmetry": "B1g", "relative_intensity": null, "raman_active": true, "kinetic_energy": "Si 71%, Li 26%"}, {"frequency_cm-1": 379, "symmetry": "B2u", "relative_intensity": null, "raman_active": false, "kinetic_energy": "Li 52%, Si 48%"}, {"frequency_cm-1": 382, "symmetry": "Eg", "relative_intensity": null, "raman_active": true, "kinetic_energy": "Li 77%, Si 22%"}, {"frequency_cm-1": 391, "symmetry": "Eu (⊥ c)", "relative_intensity": 7, "raman_active": false, "kinetic_energy": "Si 85%"}, {"frequency_cm-1": 392, "symmetry": "A2u (∥ c)", "relative_intensity": 61, "raman_active": false, "kinetic_energy": "Li 69%, Si 27%"}, {"frequency_cm-1": 396, "symmetry": "A1g", "relative_intensity": null, "raman_active": true, "kinetic_energy": "Si 77%, Li 23%"}, {"frequency_cm-1": 419, "symmetry": "A2u (∥ c)", "relative_intensity": 10, "raman_active": false, "kinetic_energy": "Si 78%, Li 20%"}, {"frequency_cm-1": 425, "symmetry": "A1g", "relative_intensity": null, "raman_active": true, "kinetic_energy": "Si 96%"}, {"frequency_cm-1": 426, "symmetry": "B2g", "relative_intensity": null, "raman_active": true, "kinetic_energy": "Si 77%, Li 23%"}, {"frequency_cm-1": 430, "symmetry": "B2u", "relative_intensity": null, "raman_active": false, "kinetic_energy": "Si 71%, Li 28%"}, {"frequency_cm-1": 437, "symmetry": "B1g", "relative_intensity": null, "raman_active": true, "kinetic_energy": "Si 67%, Li 33%"}, {"frequency_cm-1": 439, "symmetry": "B2u", "relative_intensity": null, "raman_active": false, "kinetic_energy": "Si 83%, Li 16%"}, {"frequency_cm-1": 440, "symmetry": "Eg", "relative_intensity": null, "raman_active": true, "kinetic_energy": "Si 75%, Li 21%"}, {"frequency_cm-1": 448, "symmetry": "Eu (⊥ c)", "relative_intensity": 17, "raman_active": false, "kinetic_energy": "Si 67%, Li 32%"}, {"frequency_cm-1": 458, "symmetry": "A1u", "relative_intensity": null, "raman_active": false, "kinetic_energy": "Si 95%"}, {"frequency_cm-1": 472, "symmetry": "A1g", "relative_intensity": null, "raman_active": true, "kinetic_energy": "Si 63%, Li 36%"}, {"frequency_cm-1": 612, "symmetry": "B1u", "relative_intensity": null, "raman_active": false, "kinetic_energy": "B 82%, Si 17%", "motion": "stretches Si–B"}, {"frequency_cm-1": 616, "symmetry": "Eu (⊥ c)", "relative_intensity": 20, "raman_active": false, "kinetic_energy": "B 81%, Si 16%", "motion": "stretches Si–B"}, {"frequency_cm-1": 618, "symmetry": "A2u (∥ c)", "relative_intensity": 100, "raman_active": false, "kinetic_energy": "B 83%, Si 17%", "motion": "stretches Si–B"}, {"frequency_cm-1": 619, "symmetry": "A2g", "relative_intensity": null, "raman_active": false, "kinetic_energy": "B 69%, Si 26%", "motion": "stretches Si–B"}, {"frequency_cm-1": 625, "symmetry": "Eg", "relative_intensity": null, "raman_active": true, "kinetic_energy": "B 79%, Si 21%", "motion": "stretches Si–B"}, {"frequency_cm-1": 645, "symmetry": "B1g", "relative_intensity": null, "raman_active": true, "kinetic_energy": "B 81%, Si 17%", "motion": "stretches Si–B"}, {"frequency_cm-1": 670, "symmetry": "Eu (⊥ c)", "relative_intensity": 92, "raman_active": false, "kinetic_energy": "B 83%, Si 17%", "motion": "stretches Si–B"}, {"frequency_cm-1": 670, "symmetry": "Eg", "relative_intensity": null, "raman_active": true, "kinetic_energy": "B 89%", "motion": "stretches Si–B"}, {"frequency_cm-1": 676, "symmetry": "B1u", "relative_intensity": null, "raman_active": false, "kinetic_energy": "B 79%, Si 21%", "motion": "stretches Si–B"}, {"frequency_cm-1": 677, "symmetry": "A2u (∥ c)", "relative_intensity": 0, "raman_active": false, "kinetic_energy": "B 91%", "motion": "stretches Si–B"}, {"frequency_cm-1": 678, "symmetry": "A2g", "relative_intensity": null, "raman_active": false, "kinetic_energy": "B 78%, Si 22%", "motion": "stretches Si–B"}, {"frequency_cm-1": 680, "symmetry": "Eu (⊥ c)", "relative_intensity": 38, "raman_active": false, "kinetic_energy": "B 86%", "motion": "stretches Si–B"}, {"frequency_cm-1": 680, "symmetry": "Eg", "relative_intensity": null, "raman_active": true, "kinetic_energy": "B 80%, Si 19%", "motion": "stretches Si–B"}, {"frequency_cm-1": 680, "symmetry": "B1g", "relative_intensity": null, "raman_active": true, "kinetic_energy": "B 93%", "motion": "stretches Si–B"}, {"frequency_cm-1": 685, "symmetry": "B2g", "relative_intensity": null, "raman_active": true, "kinetic_energy": "B 78%, Si 21%", "motion": "stretches Si–B"}, {"frequency_cm-1": 687, "symmetry": "A1u", "relative_intensity": null, "raman_active": false, "kinetic_energy": "B 78%, Si 21%", "motion": "stretches Si–B"}, {"frequency_cm-1": 692, "symmetry": "B2u", "relative_intensity": null, "raman_active": false, "kinetic_energy": "B 90%", "motion": "stretches Si–B"}, {"frequency_cm-1": 698, "symmetry": "A1g", "relative_intensity": null, "raman_active": true, "kinetic_energy": "B 91%", "motion": "stretches Si–B"}]}, "structure": {"origin_choice": 2, "cell": {"a": 6.821, "c": 8.825}, "sites": [["Li", "8g", 0.25, 0.5037, 0.077], ["Si", "8g", 0.25, 0.0692, 0.3639], ["Si", "8g", 0.25, 0.5668, 0.6203], ["B", "8f", 0.5083, 0.4917, 0.25]], "relaxed_in": "r²SCAN", "starting_structure": "a calculated one from the Materials Project"}, "ground_state": {"method": "r²SCAN", "program": "dft", "energy_above_hull_meV_per_atom": 5, "magnetic_order": "none"}, "notes_on_the_results": {"notes": ["The second strongest line, at 670 cm⁻¹, is 92% as strong as the strongest, so a small error could make them change places.", "The Born charges, as means over directions and each element's atoms, are 1.37 for Li, 0.39 for Si and −2.15 for B. A line's dipole needn't follow from the mean Born charges, since their principal values run from 0.98 to 1.59 for Li and from −0.20 to 1.11 for Si."]}, "run_times": {"this_property": ["r²SCAN DFPT Γ-point phonons, permittivity and Born charges with their ground state (32 atoms, 64 k-points, further k-points of its own for the field's response): 92 s on 16 vCPUs (Intel Xeon)."]}}